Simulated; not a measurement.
{"formula": "Li3FeHP2O8", "space_group": "P-1", "property": "refractive index and optical absorption", "method": {"name": "r²SCAN+U by independent particles, moved to HSE06's gap, without excitons, local fields, phonons or spin–orbit coupling", "program": "dft", "known_error": "We have no test on magnets, and in our tests on 54 other crystals with direct gaps over 1.2 eV, it missed the refractive index measured below the gap by 3% on average."}, "notes": ["In a magnet one shift for all transitions is crude, and those within an ion's own shell, which colour many such crystals, are missing.", "The onsets share the error of HSE06's gap. In our tests on 44 magnetic insulators of 3d metals, HSE06 missed the measured gap, mostly an edge of absorption, by 0.7 eV on average, and was usually too wide.", "The remaining notes are on the crystal's structure and ground state.", "In our tests on oxides, the gap in r²SCAN with a U missed measured ones by 0.5 eV on average, and was about as often too wide as too narrow.", "r²SCAN+U can choose the wrong magnetic order, or give one to a crystal that really has none."], "caution": "Some of these results are doubtful; see the notes after them.", "values": {"refractive_index_at_long_wavelengths": 1.66, "electronic_permittivity": 2.77, "refractive_index_at_589_nm": 1.68, "refractive_index_at_589_nm_by_polarisation": {"at 19° from c": 1.65, "at 35° from a": 1.67, "at 55° from a": 1.71}, "birefringence_at_long_wavelengths": 0.053, "birefringence_at_589_nm": 0.055, "abbe_number": 68, "onset_of_direct_absorption_at_1_per_μm_eV": 5.87, "onset_above_band_gap_eV": 1.54, "onset_of_direct_absorption_at_10_per_μm_eV": 7.61, "direct_absorption_at_589_nm_per_μm": 0, "efficiency_of_an_ideal_solar_cell_0.5_μm_thick_by_direct_absorption_percent": 0.0}, "structure": {"cell": {"a": 4.963, "b": 5.016, "c": 6.173, "alpha": 88.82, "beta": 89.61, "gamma": 67.66}, "sites": [["Li", "1a", 0, 0, 0], ["Li", "2i", 0.379, 0.2225, 0.7452], ["Fe", "1b", 0, 0, 0.5], ["H", "1c", 0, 0.5, 0], ["P", "2i", 0.3582, 0.3598, 0.2531], ["O", "2i", 0.216, 0.2953, 0.0433], ["O", "2i", 0.2391, 0.2484, 0.4492], ["O", "2i", 0.2742, 0.6876, 0.2608], ["O", "2i", 0.3123, 0.8094, 0.7637]], "relaxed_in": "r²SCAN+U (U = 2.5 eV on Fe)", "starting_structure": "a calculated one from the Materials Project"}, "ground_state": {"method": "r²SCAN+U", "program": "dft", "energy_above_hull_meV_per_atom": 30, "magnetic_order": "antiferromagnetic"}, "notes_on_the_results": {"notes": ["Every transition is moved up by 0.68 eV, which makes the least direct gap 4.35 eV, as in HSE06. The band gap in HSE06 is 4.33 eV, and without phonons nothing is absorbed between the two.", "The transition across r²SCAN+U's least direct gap is forbidden or nearly so: its Kane energy 2|p|²/m is under 0.01 eV. No transition at that point up to 3.0 eV higher has a mean Kane energy of 1 eV.", "Direct absorption that is under 1 per μm, but can still matter in a thick piece, begins at the least direct gap of 4.35 eV.", "Some polarisation reaches 1 per μm at 5.78 eV, but from 6.08 to 6.24 eV none does, and only at 6.38 eV do they all. The first polarisation lies at 31° from b and the last at 13° from c, 64° apart. In between, the strongest absorption falls back to 0.23 per μm, at 6.14 eV.", "Up to 11 eV, the mean ε₂, smoothed by 0.1 eV, has peaks of 0.42 at 6.7 eV and 0.72 at 7.7 eV.", "A weaker band lies below the main absorption, and the onset at 1 per μm may be either's."]}, "run_times": {"this_property": ["HSE06 single point with band energies (30 atoms, 24 k-points, bands at 4 k-points, spin-polarised): 55 s on 16 vCPUs (Intel Xeon).", "r²SCAN+U single point with independent-particle optics (30 atoms, 160 k-points, 165 bands, k·p interpolation between the k-points, spin-polarised): 2.8 min on 16 vCPUs (Intel Xeon).", "r²SCAN+U single point with independent-particle optics (30 atoms, 160 k-points, 1 k-point for the optics, 55 empty bands, spin-polarised): 45 s on 16 vCPUs (AMD EPYC).", "Together these used 72 vCPU-minutes."]}}